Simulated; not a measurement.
{"formula": "BeH2", "space_group": "Ibam", "property": "relaxed structure and ground state", "method": {"name": "vdW-DF-cx", "program": "VASP 6.6.1", "in_general": "The crystal is relaxed with density functional theory in VASP, a plane-wave PAW code, using vdW-DF-cx, a nonlocal van der Waals functional, with spin. DFT starts from a learned potential's guess (PET-MAD or PET-OMat) where that lies near the starting structure, and from the starting structure too where the guess goes far. A few collinear magnetic orders are tried wherever a moment survives, and the relaxation keeps the starting symmetry unless such an order lowers it. All this is at 0 K, for perfectly ordered crystals, without zero-point energy, spin–orbit coupling or a Hubbard U. VASP gives the energies, forces and stresses, and our own optimiser moves the atoms and the cell, with the stress corrected for the finite cutoff."}, "values": {"volume_Å3_per_atom": 7.65, "density_g_per_cm3": 0.8, "formation_energy_eV_per_atom": -0.067, "band_gap_eV": 5.22, "least_direct_gap_eV": 5.23, "magnetic_order": "none"}, "structure": {"cell": {"a": 4.055, "b": 8.902, "c": 7.63}, "sites": [["Be", "4a", 0, 0, 0.25], ["Be", "8j", 0.1209, 0.1682, 0], ["H", "8j", 0.2345, 0.8165, 0], ["H", "16k", 0.2346, 0.0892, 0.1531]], "relaxed_in": "vdW-DF-cx", "starting_structure": "a measured one from the Crystallography Open Database", "before_relaxation": {"space_group": "Ibam", "cell": {"a": 4.16, "b": 9.082, "c": 7.707}, "sites": [["Be", "4a", 0, 0, 0.25], ["Be", "8j", 0.1253, 0.1699, 0], ["H", "8j", 0.2177, 0.8055, 0], ["H", "16k", 0.1949, 0.0895, 0.1515]]}}, "measured": ["Measured at an unlisted temperature: a = 4.160 Å, b = 9.082 Å and c = 7.707 Å (Smith et al., Solid State Communications 67, 491, 1988; COD 1540992). The relaxed volume is 5.4% smaller. In the measured cell, the relaxed fractional coordinates put every atom but H within 0.03 Å of its measured place, and every H within 0.17 Å. A measured place of H is often rough, above all where it was found with X-rays, which hardly see H and put it too near the atom that it is bonded to."], "notes_on_the_results": {"notes": ["Relaxed BeH₂: space group Ibam, 18 atoms in the primitive cell, 7.65 Å³ per atom, 0.80 g/cm³", "Neighbours: Be1 has 4 H at 1.44 Å [BeH₄ tetrahedron, angles 98 to 118°]. Be2 has 4 H (3 at 1.44 and 1 at 1.45 Å) [BeH₄ tetrahedron]. H1 has 2 Be at 1.44 and 1.45 Å (119° apart). H2 has 2 Be at 1.44 Å (118° apart). The shortest Be–Be distance is 2.47 Å.", "Formation energy: −0.067 eV per atom, from hcp Be (space group P6_3/mmc) and H₂ molecules.", "Magnetism: no moments survive from a start with parallel spins.", "Band gap (vdW-DF-cx): 5.22 eV, indirect, from a point near k = (0, 0.56, 0.09) to the zone-boundary point k = (0, 1, 0). The least direct gap is 5.23 eV, at the zone-boundary point k = (0, 1, 0). Here k is in the reciprocal axes of the conventional cell."]}, "run_times": {"this_calculation": ["VASP, vdW-DF-cx single point, 2 runs (18 atoms): 23 s (45 k-points, spin-polarised, light settings) and 28 s (144 k-points) on 32 vCPUs (Intel Xeon).", "The learned potential PET-OMat, finite-difference Hessian to precondition DFT's relaxation (18 atoms): 9 s on 4 vCPUs (Intel Xeon).", "VASP, vdW-DF-cx relaxation (18 atoms, 45 k-points, 3 steps): 39 s on 32 vCPUs (AMD EPYC).", "VASP, vdW-DF-cx single point with band energies (18 atoms, 81 k-points, bands at 102 k-points): 52 s on 32 vCPUs (Intel Xeon).", "Together these used 76 vCPU-minutes."]}}